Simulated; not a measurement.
{"material": "amorphous C₈₆Si₁₄ at 2.737 g/cm³", "family": "covalent amorphous films", "design": {"base": "C", "second": "Si", "second_percent": 14, "third": null, "third_percent": 0, "fourth": null, "fourth_percent": 0, "packing": 89}, "nominal_atomic_percent": {"C": 86.0, "Si": 14.0}, "method": "One cell of this glass, which learned potentials quenched from the melt and DFT then relaxed. One cell's values scatter about the glass's. Springs hindered gas molecules from forming while it was hot, and where there is Si they also hinder any O from bonding to C or H. The density is an input. So fast a quench leaves far more dangling bonds than a real film has, and the composition may really crystallise or unmix. VASP then calculated the cells in r²SCAN+rVV10 at one k-point, without spin. A cell counts as relaxed if no force is over 0.15 eV/Å. A learned potential proposes how the ions follow a strain or a field, and directions in which it slides are pinned. That can leave one cell's modulus a fifth too high. The moduli are Voigt's averages, an upper bound. Neighbours are counted within 0.4 Å of the sum of their covalent radii but not across four-membered rings, and their means are over the atoms other than hydrogen. The mean bond length averages each kind of bond's median, and leaves out bonds to hydrogen. The formation energy is from the elements' crystals and molecules, whose runs had their own cutoff and k-meshes, with no correction. The electrons' responses are plain r²SCAN's. The spectrum is of independent electrons on a finer mesh, with the empty bands raised by HSE06's shift. The index is at 633 nm, from ε∞ in a finite field, with that spectrum's dispersion. A defect's absorption can pull a cell's index below √ε∞.", "check_against_measurements": {"summary": "Against measurements on deposited films, at their measured densities, this method's mean error, and its root-mean-square error in a change, were: Young's modulus 15% high and 31% (9 cases, and 4 with no value); index 31% high and 76% (10 cases, and 7 with no value); dielectric constant κ 4% low and 23% (13 cases, and 1 with no value). Over amorphous materials of all sorts, they were 1% high and 2% for 50 bond lengths, and 1% high and 13% for 53 coordination numbers. The index did no better than predicting no change. No formation energy or thermal conductivity was compared.", "properties": {"Young's modulus": {"bar": "missed, with an error in a change of 31%, against a bar of 22% and 143% for predicting no change", "least_change_taken_as_resolved": "37%"}, "dielectric constant κ": {"bar": "missed, with an error in a change of 23%, against a bar of 15% and 40% for predicting no change", "least_change_taken_as_resolved": "27%"}, "mean bond length": {"bar": "missed, with an error in a change of 2.7% among films, against a bar of 2% and 22% for predicting no change", "least_change_taken_as_resolved": "4%"}, "mean coordination number": {"bar": "missed, with an error in a change of 13% (15% among films), against a bar of 10% and 69% for predicting no change", "least_change_taken_as_resolved": "17%"}}, "failed": {"refractive index": "an error in a change of 76%, against a bar of 3.5% and 18% for predicting no change"}}, "atoms_in_the_cell": {"C": 86, "Si": 14}, "density_g_per_cm3": 2.737, "youngs_modulus_gpa": 323.56, "mean_coordination": 3.44, "mean_bond_length_angstrom": 1.608, "formation_energy_ev_per_atom": 0.578, "pressure_gpa": 6.43, "bulk_modulus_gpa": 224.241, "shear_modulus_gpa": 128.446, "hse06_gap_between_levels_at_gamma_ev": 0.39, "failures": ["It gave no response to a field. Its ε∞ was very uneven or far too large, as a level in the gap can make it, and is left out."], "structure_from_the_learned_potential": {"cubic_cell_side_angstrom": 9.529, "positions_angstrom": {"C": [[5.215, 8.496, 7.521], [1.424, 8.821, 5.001], [3.026, 9.238, 2.132], [5.979, 0.116, 7.195], [5.949, 2.887, 2.955], [3.221, 0.237, 0.918], [2.869, 3.739, 3.27], [1.601, 0.005, 6.231], [6.115, 3.079, 0.301], [1.449, 9.172, 7.599], [8.08, 6.979, 5.878], [7.772, 2.225, 6.825], [8.198, 9.367, 5.349], [4.66, 9.097, 5.377], [5.583, 0.102, 0.653], [7.889, 3.192, 4.704], [5.085, 5.751, 0.549], [0.907, 6.067, 1.819], [0.233, 4.713, 5.515], [5.457, 1.945, 3.816], [0.642, 8.717, 1.792], [8.952, 2.142, 4.38], [0.785, 8.098, 8.477], [1.03, 1.429, 0.565], [8.438, 2.476, 0.91], [4.601, 4.558, 1.521], [3.82, 6.062, 7.659], [4.135, 1.38, 3.718], [4.883, 3.465, 7.479], [1.707, 9.247, 2.622], [5.087, 2.792, 8.695], [8.939, 0.088, 1.781], [7.902, 5.566, 1.467], [3.767, 3.155, 6.628], [5.19, 7.735, 8.726], [5.39, 3.419, 1.61], [7.462, 5.572, 5.64], [9.166, 6.244, 0.866], [2.209, 0.455, 8.376], [8.661, 1.821, 7.649], [3.112, 1.45, 8.051], [5.444, 8.166, 0.486], [2.936, 2.038, 6.807], [7.81, 7.607, 7.179], [7.564, 5.362, 8.157], [7.111, 3.664, 3.458], [8.429, 4.47, 5.318], [1.953, 0.301, 0.235], [9.389, 1.372, 1.252], [7.948, 9.199, 0.751], [2.529, 4.307, 4.703], [4.164, 9.384, 4.085], [5.313, 7.059, 1.464], [5.682, 4.384, 6.696], [4.647, 6.425, 8.728], [8.019, 8.078, 4.902], [7.625, 6.869, 8.268], [7.125, 2.004, 0.578], [1.184, 4.168, 9.194], [1.303, 7.367, 4.721], [5.008, 4.62, 5.426], [1.563, 0.163, 3.962], [0.738, 2.512, 4.555], [3.774, 3.976, 5.495], [1.358, 8.434, 0.421], [8.107, 7.999, 3.446], [0.923, 6.661, 7.852], [3.71, 6.08, 3.209], [6.881, 5.021, 6.895], [3.778, 4.798, 2.672], [3.746, 6.829, 6.422], [6.013, 1.644, 5.149], [6.866, 0.622, 0.595], [1.886, 1.554, 4.406], [4.085, 7.221, 2.397], [3.966, 8.606, 2.987], [7.055, 2.407, 5.677], [1.169, 3.798, 5.031], [8.482, 0.718, 4.222], [4.476, 8.048, 6.37], [5.509, 0.543, 5.913], [3.051, 2.19, 3.613], [4.175, 1.77, 8.937], [8.365, 9.459, 3.109], [2.163, 1.273, 5.9], [4.383, 0.786, 0.427]], "Si": [[2.419, 6.923, 0.995], [2.31, 5.579, 8.591], [6.894, 6.755, 2.556], [8.477, 3.916, 2.183], [8.626, 7.799, 9.441], [0.269, 2.616, 8.993], [6.248, 5.283, 4.219], [0.413, 6.475, 6.078], [0.387, 7.288, 3.052], [2.847, 6.234, 4.835], [9.399, 5.408, 8.747], [1.249, 4.218, 1.896], [7.823, 0.025, 7.135], [6.729, 4.882, 0.176]]}}, "structure_relaxed_by_dft": {"cubic_cell_side_angstrom": 9.529, "positions_angstrom": {"C": [[5.248, 8.492, 7.524], [1.402, 8.81, 4.994], [3.009, 9.301, 2.162], [6.024, 0.085, 7.183], [5.923, 2.886, 2.959], [3.21, 0.276, 0.931], [2.872, 3.722, 3.274], [1.604, 9.523, 6.23], [6.094, 3.082, 0.313], [1.441, 9.172, 7.6], [8.069, 6.976, 5.863], [7.771, 2.205, 6.829], [8.202, 9.372, 5.333], [4.676, 9.088, 5.376], [5.583, 0.112, 0.667], [7.885, 3.192, 4.692], [5.076, 5.757, 0.563], [0.911, 6.064, 1.822], [0.236, 4.696, 5.549], [5.447, 1.951, 3.82], [0.656, 8.726, 1.779], [8.936, 2.146, 4.348], [0.773, 8.112, 8.491], [1.002, 1.416, 0.515], [8.433, 2.482, 0.929], [4.609, 4.566, 1.531], [3.822, 6.075, 7.688], [4.135, 1.368, 3.732], [4.887, 3.46, 7.476], [1.694, 9.295, 2.625], [5.096, 2.785, 8.697], [8.939, 0.085, 1.756], [7.908, 5.581, 1.479], [3.785, 3.14, 6.612], [5.241, 7.734, 8.729], [5.378, 3.416, 1.61], [7.461, 5.574, 5.624], [9.173, 6.247, 0.875], [2.239, 0.434, 8.364], [8.696, 1.882, 7.646], [3.135, 1.427, 8.033], [5.481, 8.17, 0.496], [2.948, 2.024, 6.79], [7.808, 7.582, 7.172], [7.577, 5.313, 8.152], [7.057, 3.701, 3.475], [8.448, 4.473, 5.306], [1.953, 0.308, 0.222], [9.388, 1.372, 1.245], [7.932, 9.215, 0.704], [2.531, 4.276, 4.691], [4.187, 9.373, 4.082], [5.307, 7.056, 1.476], [5.685, 4.393, 6.711], [4.655, 6.422, 8.748], [8.007, 8.078, 4.889], [7.634, 6.836, 8.27], [7.12, 2.028, 0.587], [1.205, 4.183, 9.183], [1.291, 7.355, 4.721], [5.006, 4.647, 5.438], [1.516, 0.161, 3.968], [0.728, 2.508, 4.564], [3.785, 3.982, 5.481], [1.391, 8.435, 0.409], [8.097, 7.995, 3.433], [0.937, 6.674, 7.857], [3.716, 6.066, 3.218], [6.89, 5.014, 6.888], [3.798, 4.788, 2.701], [3.782, 6.828, 6.421], [5.998, 1.657, 5.166], [6.851, 0.647, 0.603], [1.876, 1.548, 4.412], [4.029, 7.218, 2.353], [3.939, 8.605, 2.98], [7.045, 2.41, 5.685], [1.178, 3.765, 5.067], [8.456, 0.717, 4.191], [4.482, 8.047, 6.374], [5.526, 0.539, 5.912], [3.045, 2.176, 3.632], [4.191, 1.764, 8.929], [8.351, 9.452, 3.083], [2.165, 1.259, 5.898], [4.378, 0.787, 0.426]], "Si": [[2.415, 6.937, 1.021], [2.313, 5.589, 8.593], [6.883, 6.758, 2.558], [8.448, 3.919, 2.197], [8.623, 7.799, 9.421], [0.264, 2.651, 8.996], [6.225, 5.306, 4.227], [0.399, 6.472, 6.093], [0.358, 7.285, 3.065], [2.84, 6.238, 4.84], [9.394, 5.412, 8.745], [1.236, 4.216, 1.902], [7.876, 9.526, 7.147], [6.727, 4.897, 0.187]]}}, "run_times": ["melt and quenches on learned NEPs in LAMMPS, and an anneal on PET-MAD-S 1.6, 6 runs (100 atoms): 5,514 to 5,701 s each on 4 vCPUs (AMD EPYC).", "r²SCAN+rVV10 relaxation in VASP, 4 runs (100 atoms): 278 to 450 s each on 16 vCPUs (AMD EPYC, Intel Xeon).", "r²SCAN response to a field in VASP, with no result: 3,180 s on 16 vCPUs (AMD EPYC).", "r²SCAN+rVV10 elastic constants in VASP, 4 runs (100 atoms): 402 to 985 s each on 16 vCPUs (AMD EPYC, Intel Xeon).", "HSE06 levels in VASP, 2 runs (100 atoms): 69 to 168 s each on 16 vCPUs (AMD EPYC, Intel Xeon).", "r²SCAN optical spectrum in VASP, 2 runs (100 atoms): 217 to 312 s each on 16 vCPUs (AMD EPYC).", "r²SCAN response to a field in VASP (100 atoms): 1,016 s on 16 vCPUs (Intel Xeon).", "r²SCAN+rVV10 force constants in VASP (100 atoms): 995 s on 16 vCPUs (AMD EPYC)."]}